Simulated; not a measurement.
{"formula": "Ba8ZnIn2", "space_group": "C2/m", "property": "a calculation that gave no result", "of": {"calculation": "the spins' linear response", "settings": {"transition": "Néel", "functional": "r2SCAN"}}, "method": {"name": "the spins' linear response, for the crystal as relaxed in r²SCAN", "program": "dft"}, "notes": ["The remaining notes are on the crystal's structure and ground state.", "r²SCAN can give a metal moments that are too large, or that the real one lacks, and can choose the wrong order."], "caution": "The crystal's structure or ground state is in some doubt; see the notes after the results.", "structure": {"cell": {"a": 21.419, "b": 6.013, "c": 8.287, "beta": 108.2}, "sites": [["Ba", "4i", 0.0984, 0, 0.4311], ["Ba", "4i", 0.1606, 0, 0.9548], ["Ba", "4i", 0.2933, 0, 0.7021], ["Ba", "4i", 0.4718, 0, 0.2077], ["Zn", "2a", 0, 0, 0], ["In", "4i", 0.3163, 0, 0.2976]], "relaxed_in": "r²SCAN", "starting_structure": "a calculated one from the Alexandria database"}, "ground_state": {"method": "r²SCAN", "program": "dft", "energy_above_hull_meV_per_atom": 13, "magnetic_order": "antiferromagnetic", "kind_of_order_is_decided_in_this_method": false}, "notes_on_the_results": {"notes": ["The calculation in r²SCAN gave no ordering temperature. The response couldn't be completed, as happens where a moment dies on the finer mesh or the state is unstable, so there are no values.", "The remaining notes are on the crystal's structure and ground state.", "The magnetic order is undecided, since the lowest states are too close to rank with confidence."]}, "run_times": {"this_calculation": ["r²SCAN single point (22 atoms, 18 k-points, spin-polarised, light settings): 18 s on 16 vCPUs (AMD EPYC).", "r²SCAN single point with exchange couplings, stopped by an error (22 atoms, 96 k-points, spin-polarised): 7.0 min on 32 vCPUs (AMD EPYC).", "Together these used 3.8 vCPU-hours."]}}